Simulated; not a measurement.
{"title": "HF splitting its H–F bond over Ga and AsH, with H₂O as the proton's relay, on GaAs(100)-(2×2), ending in As dimers with one H each", "sort": "an etchant's dissociation", "process": "chemical etching, by neutral molecules or atoms in a vacuum, with no ions, light or solvent", "equation": "*Ga + *AsH + HF(g) + H₂O(g) → *Ga–F + *AsH–H + H₂O(g)", "notation": "A star marks an atom that is bound to the rest of the solid, a dot a dangling bond, and (g) one molecule or atom in the gas.", "surface": "GaAs(100)-(2×2), ending in As dimers with one H each.", "molecules": ["HF, hydrogen fluoride", "H₂O, water"], "series": [{"series": "A molecule parts over two of the surface's atoms (the proton's relay: H₂O; the surface: GaAs(100)-(2×2), ending in As dimers with one H each; the atoms to which its halves are drawn: Ga and AsH)", "what_changes": "the etchant", "here": "HF"}, {"series": "A molecule parts over two of the surface's atoms (the etchant: HF; the surface: GaAs(100)-(2×2), ending in As dimers with one H each; the atoms to which its halves are drawn: Ga and AsH)", "what_changes": "the proton's relay", "here": "H₂O"}, {"series": "A molecule parts over two of the surface's atoms (the etchant: HF; the proton's relay: H₂O; the atoms to which its halves are drawn: a cation and AsH)", "what_changes": "the surface and its site", "here": "GaAs(100)-(2×2), ending in As dimers with one H each; Ga and AsH"}], "method": {"slab": "The slab was cut from the bulk crystal, with 9 atomic layers and a back of As dimers with one H each, which fills its bands. The lowest 4 layers and their H are held. For this record DFT relaxed all but the 36 held atoms of the slab's 80 (Ga₃₂As₄₀H₈), in a periodic cell of 11.30 by 11.30 Å at 90° (1.28 nm²) that is 27.5 Å high.", "dft": "Plane-wave PAW DFT, with a cutoff of 570 eV (around which the plane waves fade out), a 2×2 mesh of k-points shifted from Γ by 0.5 and 0.5 of a step, Gaussian smearing of 0.01 eV and a dipole correction. Each gas is one molecule in a box, at the same cutoff. Structures were converged on r²SCAN+rVV10's own forces, to 0.03 eV/Å unless a doubt says otherwise, by our optimiser, in which a learned potential only chooses the next point. Each energy is then a single point with a search for lower electronic states, magnetic ones included. The values in HSE06-D3(BJ), rev-vdW-DF2, RPBE and ωB97M-V are such single points on r²SCAN+rVV10's structures, and not those methods' own minima or saddles. RPBE has no dispersion term, so can put a state that dispersion binds, as it does a large adsorbed molecule, far too high.", "search": "Paths were searched with the potential PET-MAD (PET-MAD-S 1.6, learned from r²SCAN without spin), with D3(BJ) added. From 2 choices of reacting atoms it relaxed 168 poses with the bonds half made, tried to climb from 18 of them to saddles, and drove the bonds from 16 other starts, and found 29 paths, repeats included. The choices were of these sorts: over two bonded atoms; over two atoms that aren't bonded. 4 of the lowest paths were then tried in DFT. The record gives one that runs downhill from the gas if there is one, and otherwise the lowest, preferring those without side reactions. Each saddle has a negative curvature in DFT, and was followed down on both sides. A lower path, or another reaction altogether, may exist. Any barrier between the gas and the path's start wasn't searched for in DFT. Beside those counts, a second search from 36 new starts, with another learned potential, offered DFT one further path. The lowest product was also sought by a second search, from new starts.", "zero_point_terms": "They are harmonic, from the vibrations of 13 atoms at and around the reacting bonds, with all the others held.", "warnings": "The optimiser's points go through the program's interface for dynamics, which can warn of a trajectory's energy whenever the search jumps to an unrelated structure. A real change of electronic state at a given structure shows against its single point, and is then listed as a doubt."}, "known_errors": ["This sort of step hasn't been checked against measurements. Where 17 saddles from the same search were set against experiments, mostly for small molecules on silicon and metals, r²SCAN+rVV10's energy from the gas was off by 0.38 eV on average (70% of their mean size), and too low in 16.", "In a random 44 steps with a whole barrier, a harder search from another seed moved that by a mean 0.04 eV (3%), and lowered no highest saddle by over 0.05 eV, but in two it found only a barrier 0.3 or 0.5 eV (5 or 48%) higher. Of eight with a partial or stray path, it lowered one by 1.05 eV (75% of those barriers' mean). Of 11 with no barrier, it gave a saddle in one. ", "Energies are electronic ones, extrapolated to no smearing, with no zero-point, thermal or entropy terms and no spin–orbit coupling. They hold for this slab and coverage, and the slab's size wasn't varied for this case."], "reacting_bonds": {"mechanism_searched": "The molecule's F goes to Ga. Its H goes to AsH. The proton goes by way of H₂O, which takes it and gives up one of its own.", "site_and_mechanism": "over two bonded atoms", "bonds_to_form": ["Ga57–F81", "O83–H82", "As69–H84"], "bonds_to_break": ["F81–H82", "O83–H84"]}, "outcome": "One saddle was found on the path.", "values": [{"quantity": "barrier", "definition": "The energy of the saddle less that of the path's start.", "eV": {"r²SCAN+rVV10": 0.99, "HSE06-D3(BJ)": 1.21, "rev-vdW-DF2": 0.97, "RPBE": 1.13, "ωB97M-V": 1.22}, "agreement": "The slab's 4 methods with dispersion span 0.25 eV, or 25% of r²SCAN+rVV10's value.", "zero_point_term_to_add_eV": {"r²SCAN+rVV10": -0.1}}, {"quantity": "saddle's energy from the gas", "definition": "The energy of the saddle less that of the reactants apart. It's negative where the saddle lies below the gas's level.", "eV": {"r²SCAN+rVV10": 0.04, "HSE06-D3(BJ)": 0.33, "rev-vdW-DF2": 0.14, "RPBE": 0.78, "ωB97M-V": 0.35}, "agreement": "The slab's 4 methods with dispersion agree on the sign, and span 0.31 eV. RPBE, without dispersion, has the same sign as r²SCAN+rVV10.", "zero_point_term_to_add_eV": {"r²SCAN+rVV10": 0.05}}, {"quantity": "reverse barrier", "definition": "The energy of the saddle less that of the path's end.", "eV": {"r²SCAN+rVV10": 0.49, "HSE06-D3(BJ)": 0.48, "rev-vdW-DF2": 0.47, "RPBE": 0.47, "ωB97M-V": 0.75}, "agreement": "The slab's 4 methods with dispersion span 0.28 eV, or 57% of r²SCAN+rVV10's value.", "zero_point_term_to_add_eV": {"r²SCAN+rVV10": -0.02}}, {"quantity": "adsorption energy", "definition": "The energy of the path's start less that of the reactants apart. It's negative where the gas binds, before it reacts. Only places near the reacting sites were searched.", "eV": {"HSE06-D3(BJ)": -0.88, "rev-vdW-DF2": -0.83, "RPBE": -0.35, "ωB97M-V": -0.87}, "zero_point_term_to_add_eV": {"r²SCAN+rVV10": 0.15}}, {"quantity": "reaction energy", "definition": "The energy of the products apart less that of the reactants apart. It's negative where the step releases energy. The surface after was relaxed from this path's end, and may not be in its lowest form.", "eV": {"r²SCAN+rVV10": -0.25, "HSE06-D3(BJ)": 0.08, "rev-vdW-DF2": -0.27, "RPBE": -0.09, "ωB97M-V": -0.23}, "agreement": "The slab's 4 methods with dispersion disagree on the sign, and span 0.35 eV, or 140% of r²SCAN+rVV10's value. RPBE, without dispersion, has the same sign as r²SCAN+rVV10.", "zero_point_term_to_add_eV": {"r²SCAN+rVV10": -0.02}}, {"quantity": "reaction energy before anything leaves", "definition": "The energy of the path's end less that of the reactants apart.", "eV": {"r²SCAN+rVV10": -0.45, "HSE06-D3(BJ)": -0.15, "rev-vdW-DF2": -0.33, "RPBE": 0.31, "ωB97M-V": -0.4}, "agreement": "The slab's 4 methods with dispersion agree on the sign, and span 0.30 eV, or 67% of r²SCAN+rVV10's value. RPBE, without dispersion, has the opposite sign to r²SCAN+rVV10.", "zero_point_term_to_add_eV": {"r²SCAN+rVV10": 0.07}}, {"quantity": "desorption energy of what leaves", "definition": "The energy of the products apart less that of the path's end. It includes the surface's relaxation afterwards, and no barrier to it was searched for.", "eV": {"r²SCAN+rVV10": 0.2, "HSE06-D3(BJ)": 0.23, "rev-vdW-DF2": 0.06, "RPBE": -0.4, "ωB97M-V": 0.17}, "agreement": "The slab's 4 methods with dispersion agree on the sign, and span 0.17 eV, or 85% of r²SCAN+rVV10's value. RPBE, without dispersion, has the opposite sign to r²SCAN+rVV10.", "zero_point_term_to_add_eV": {"r²SCAN+rVV10": -0.1}}], "rate_constants": {"about": "log₁₀ of rates in s⁻¹ over one saddle at one site, by harmonic transition-state theory. Each takes its method's energies, and r²SCAN+rVV10's quantum vibrations of the atoms that the zero-point terms cover, with those under 50 cm⁻¹ raised to that. The spread is that of the methods with dispersion. It isn't the whole error, since tunnelling, other paths, anharmonic motion and the other atoms' entropy are left out. None is given where a barrier is too low for the theory, or from a molecule that the method binds by under 3kT. They haven't been checked against measurements, and aren't rates of growth or etching.", "tables": [{"of": "From the path's start over the saddle. The molecule can desorb instead, so this doesn't rank gases by how readily they react.", "rates": [{"celsius": 25, "log10_per_second": {"r²SCAN+rVV10": -3.5, "HSE06-D3(BJ)": -7.2, "rev-vdW-DF2": -3.2, "RPBE": -5.9, "ωB97M-V": -7.4}, "spread_in_decades": 4.2}, {"celsius": 250, "log10_per_second": {"r²SCAN+rVV10": 2.8, "HSE06-D3(BJ)": 0.7, "rev-vdW-DF2": 3.0, "RPBE": 1.4, "ωB97M-V": 0.6}, "spread_in_decades": 2.4}, {"celsius": 600, "log10_per_second": {"r²SCAN+rVV10": 6.1, "HSE06-D3(BJ)": 4.9, "rev-vdW-DF2": 6.2, "RPBE": null, "ωB97M-V": 4.8}, "spread_in_decades": 1.4}]}, {"of": "Backwards from the path's end over the saddle. The molecule can desorb instead, so this doesn't rank gases by how readily they react.", "rates": [{"celsius": 25, "log10_per_second": {"r²SCAN+rVV10": 3.5, "HSE06-D3(BJ)": 3.6, "rev-vdW-DF2": null, "RPBE": null, "ωB97M-V": null}}]}]}, "notes": ["A separate search over sites and conformers found no product of this equation alone that lies more than 0.05 eV below this path's."], "states": {"about": "All of these are r²SCAN+rVV10's, unless a key names another method. An atom's number is its place in the cell, and a bonded neighbour is any atom within about 1.3 times the sum of the covalent radii, which at a saddle can be a mere contact. Energies count from the surface before the step, with any arriving gas far away. An imaginary wavenumber is from DFT's curvature along a direction that the optimiser's model gave, so its size is a lower limit. Stiff vibrations are the harmonic ones above 1300 cm⁻¹, of the atoms around the reacting bonds alone. Bader's charges are left out where their basins were doubtful, and on a slab with covalent bonds between like atoms, where their signs can mislead. Löwdin's are on another scale, and are too positive by the electrons that their orbitals miss, as their mean shows. A slab's gap and edges are those of the whole thin slab at its k-points, surface states and underside included, so they aren't the material's own. Those points omit Γ, so they can overstate even the slab's gap, and serve only to compare states. Where a molecule has no bound empty level, its LUMO is a state of its box. The dipole is the whole cell's, and is positive where its positive end is on top.", "in_order": [{"state": "the surface before the step", "is": "a minimum", "stiff_vibrations_per_cm": [2185], "bonded_neighbours_Å": {"Ga57": "As54 2.43, As70 2.46, As49 2.50, As69 2.51", "As69": "H79 1.51, As66 2.49, Ga57 2.51, Ga64 2.51"}, "loewdin_charges_e": {"Ga57": 0.07, "As69": 0.15, "mean of all atoms": 0.03}, "gap_eV": {"r²SCAN+rVV10": 1.52, "HSE06-D3(BJ)": 1.95}, "band_edges_from_the_vacuum_eV": {"r²SCAN+rVV10": {"highest_filled": -5.05, "lowest_empty": -3.53}, "HSE06-D3(BJ)": {"highest_filled": -5.25, "lowest_empty": -3.29}}, "dipole_e_Å": 0.02}, {"state": "the first arriving gas", "is": "a molecule of HF", "lengths_Å": {"F81–H82": 0.92}, "stiff_vibrations_per_cm": [4095], "bonded_neighbours_Å": {"F81": "H82 0.92", "H82": "F81 0.92"}, "loewdin_charges_e": {"F81": -0.46, "H82": 0.53, "mean of all atoms": 0.04}, "homo_lumo_gap_eV": {"r²SCAN+rVV10": 9.73, "HSE06-D3(BJ)": 10.74}}, {"state": "the second arriving gas", "is": "a molecule of H₂O", "lengths_Å": {"O83–H84": 0.96}, "stiff_vibrations_per_cm": [1643, 3811, 3912], "bonded_neighbours_Å": {"O83": "H84 0.96, H85 0.96", "H84": "O83 0.96"}, "loewdin_charges_e": {"O83": -0.73, "H84": 0.43, "mean of all atoms": 0.04}, "homo_lumo_gap_eV": {"r²SCAN+rVV10": 7.22, "HSE06-D3(BJ)": 7.97}}, {"state": "the path's start", "is": "a minimum", "lengths_Å": {"Ga57–F81": 3.11, "O83–H82": 1.54, "As69–H84": 3.92, "F81–H82": 0.97, "O83–H84": 0.96}, "stiff_vibrations_per_cm": [1629, 2175, 3048, 3488, 3833], "bonded_neighbours_Å": {"Ga57": "As54 2.44, As70 2.46, As49 2.48, As69 2.50", "As69": "H79 1.51, As66 2.49, Ga57 2.50, Ga64 2.51", "F81": "H82 0.97", "H82": "F81 0.97", "O83": "H84 0.96, H85 0.98", "H84": "O83 0.96"}, "loewdin_charges_e": {"Ga57": 0.09, "As69": 0.17, "F81": -0.49, "H82": 0.46, "O83": -0.66, "H84": 0.43, "mean of all atoms": 0.03}, "gap_eV": {"r²SCAN+rVV10": 1.51, "HSE06-D3(BJ)": 1.95}, "dipole_e_Å": 0.22}, {"state": "the saddle", "is": "a saddle", "energy_eV": 0.04, "lengths_Å": {"Ga57–F81": 1.9, "O83–H82": 1.02, "As69–H84": 1.83, "F81–H82": 1.48, "O83–H84": 1.2}, "angles_deg": {"H82–F81–Ga57": 115, "F81–H82–O83": 155, "H84–O83–H82": 91, "O83–H84–As69": 161}, "imaginary_wavenumber_per_cm": 543, "stiff_vibrations_per_cm": [1483, 1665, 2171, 2832, 3552], "bonded_neighbours_Å": {"Ga57": "F81 1.90, As49 2.43, As70 2.46, As54 2.48", "As69": "H79 1.51, H84 1.83, As66 2.45, Ga64 2.62", "F81": "Ga57 1.90", "H82": "O83 1.02", "O83": "H85 0.98, H82 1.02, H84 1.20", "H84": "O83 1.20, As69 1.83"}, "loewdin_charges_e": {"Ga57": 0.38, "As69": 0.05, "F81": -0.51, "H82": 0.42, "O83": -0.56, "H84": 0.25, "mean of all atoms": 0.03}, "gap_eV": {"r²SCAN+rVV10": 1.47, "HSE06-D3(BJ)": 1.9}, "dipole_e_Å": 0.11, "other_bonds_since_the_reactants": "Ga57–As69 parted"}, {"state": "the path's end", "is": "a minimum", "energy_eV": -0.45, "lengths_Å": {"Ga57–F81": 1.86, "O83–H82": 0.97, "As69–H84": 1.51, "F81–H82": 1.83, "O83–H84": 3.75}, "stiff_vibrations_per_cm": [1645, 2164, 2192, 3616, 3827], "bonded_neighbours_Å": {"Ga57": "F81 1.86, As49 2.44, As54 2.44, As70 2.46", "As69": "H84 1.51, H79 1.52, As66 2.45, Ga64 2.88", "F81": "Ga57 1.86", "H82": "O83 0.97", "O83": "H85 0.96, H82 0.97", "H84": "As69 1.51"}, "loewdin_charges_e": {"Ga57": 0.4, "As69": 0.28, "F81": -0.52, "H82": 0.4, "O83": -0.71, "H84": 0.03, "mean of all atoms": 0.03}, "gap_eV": {"r²SCAN+rVV10": 1.45, "HSE06-D3(BJ)": 1.88}, "dipole_e_Å": 0.06, "other_bonds_since_the_reactants": "Ga57–As69 parted"}, {"state": "the surface after the step", "is": "a minimum", "lengths_Å": {"Ga57–F81": 2.04, "As69–H84": 1.52}, "stiff_vibrations_per_cm": [2136, 2155], "bonded_neighbours_Å": {"Ga57": "F81 2.04, As54 2.41, As49 2.46, As70 2.51", "As69": "H84 1.52, H79 1.52, As66 2.46", "F81": "Ga64 2.04, Ga57 2.04", "H84": "As69 1.52"}, "loewdin_charges_e": {"Ga57": 0.37, "As69": 0.11, "F81": -0.47, "H84": 0.0, "mean of all atoms": 0.03}, "gap_eV": {"r²SCAN+rVV10": 1.52, "HSE06-D3(BJ)": 1.95}, "band_edges_from_the_vacuum_eV": {"r²SCAN+rVV10": {"highest_filled": -5.12, "lowest_empty": -3.61}, "HSE06-D3(BJ)": {"highest_filled": -5.33, "lowest_empty": -3.38}}, "dipole_e_Å": -0.03, "other_bonds_since_the_reactants": "Ga64–F81 formed, and Ga57–As69 and Ga64–As69 parted"}, {"state": "the leaving gas", "is": "a molecule of H₂O", "lengths_Å": {"O83–H82": 0.96}, "stiff_vibrations_per_cm": [1642, 3812, 3913], "bonded_neighbours_Å": {"H82": "O83 0.96", "O83": "H82 0.96, H85 0.96"}, "loewdin_charges_e": {"H82": 0.43, "O83": -0.73, "mean of all atoms": 0.04}, "homo_lumo_gap_eV": {"r²SCAN+rVV10": 7.22, "HSE06-D3(BJ)": 7.97}}]}, "structures": {"about": "Positions in Å of the reacting groups and the atoms that hold them, with the vacuum along +z. The minima and saddles are r²SCAN+rVV10's. The slab is periodic in its plane, so two bonded atoms may be printed a cell apart.", "the path's start": "As49 7.06 4.23 15.90; As54 4.24 7.05 15.48; Ga57 5.62 5.85 17.11; Ga64 2.58 2.86 17.06; As66 1.89 6.56 18.63; As69 3.63 4.83 18.22; As70 6.57 7.59 18.57; H79 3.94 4.46 19.66; F81 6.84 4.02 19.30; H82 6.68 4.56 20.09; O83 6.42 5.57 21.22; H84 5.53 5.52 21.57; H85 6.46 6.41 20.72", "the saddle": "As49 7.21 4.22 15.73; As54 4.23 6.91 15.64; Ga57 5.93 5.80 17.06; Ga64 2.51 3.02 17.24; As66 1.42 6.89 18.68; As69 2.80 4.90 19.03; As70 6.61 7.61 18.58; H79 1.80 4.29 19.99; F81 5.66 4.39 18.30; H82 5.70 4.78 19.73; O83 5.34 5.21 20.58; H84 4.23 5.23 20.13; H85 5.69 6.12 20.54", "the path's end": "As49 7.19 4.22 15.78; As54 4.20 6.98 15.58; Ga57 5.80 5.80 17.00; Ga64 2.50 2.85 17.13; As66 1.33 7.02 18.69; As69 2.58 4.95 19.10; As70 6.56 7.52 18.60; H79 1.73 4.54 20.29; F81 4.99 4.42 17.93; H82 6.35 4.18 19.13; O83 7.25 4.23 19.49; H84 3.74 5.46 19.93; H85 7.24 5.00 20.07"}, "run_times": ["search for the step's paths with the learned potential PET-MAD and D3(BJ) (85 atoms): 2,334 s on 16 vCPUs (AMD EPYC).", "starts for a second search with the learned potential PET-MAD and D3(BJ) (85 atoms): 169 s on 8 vCPUs (Intel Xeon).", "searches for saddles and their ends with a learned potential, and not DFT (85 atoms): 69 s on one shared H100.", "single points on a second search's paths with the learned potential PET-MAD and D3(BJ) (85 atoms): 36 s on 4 vCPUs (Intel Xeon).", "r²SCAN+rVV10 relaxation, with the learned potential PET-MAD choosing the steps, 10 runs (80 to 85 atoms): 79 to 540 s each on 16 vCPUs (AMD EPYC, Intel Xeon, Intel Xeon 6975P-C).", "r²SCAN+rVV10 single point, with a search for lower electronic states, 13 runs (80 to 85 atoms): 125 to 505 s each on 16 vCPUs (AMD EPYC, Intel Xeon, Intel Xeon 6975P-C).", "r²SCAN+rVV10 relaxation of a molecule in the DFT code, with the learned potential PET-MAD choosing the steps, 3 runs (2 to 3 atoms): 11 to 15 s each on 8 vCPUs (AMD EPYC).", "r²SCAN+rVV10 single point of a molecule in the DFT code, with a search for lower electronic states, 3 runs (2 to 3 atoms): 12 to 30 s each on 8 vCPUs (AMD EPYC, Intel Xeon).", "r²SCAN+rVV10 search for saddles and their ends in the DFT code, with the learned potential PET-MAD choosing the steps (85 atoms): 3,207 s on 16 vCPUs (Intel Xeon).", "search for the lowest product with the learned potential PET-MAD and D3(BJ), 2 runs (82 to 85 atoms): 187 to 199 s each on 16 vCPUs (AMD EPYC, Intel Xeon).", "first guesses at the step's saddles with the learned potential PET-MAD and D3(BJ) (82 atoms): 229 s on 16 vCPUs (AMD EPYC).", "relaxations with a learned potential, and not DFT (82 atoms): 51 s on one shared H100.", "checks of the proposed structures with the learned potential PET-MAD and D3(BJ) (82 atoms): 23 s on 8 vCPUs (Intel Xeon).", "rev-vdW-DF2 single point of a molecule in the DFT code, with a search for lower electronic states, 3 runs (2 to 3 atoms): 9 to 20 s each on 8 vCPUs (AMD EPYC).", "RPBE single point of a molecule in the DFT code, with a search for lower electronic states, 3 runs (2 to 3 atoms): 6 to 8 s each on 8 vCPUs (AMD EPYC).", "HSE06-D3(BJ) single point of a molecule in the DFT code, with a search for lower electronic states, 3 runs (2 to 3 atoms): 12 to 15 s each on 8 vCPUs (AMD EPYC).", "ωB97M-V single point of a molecule in the DFT code, with a search for lower electronic states, 3 runs (2 to 3 atoms): 30 to 50 s each on 8 vCPUs (AMD EPYC).", "rev-vdW-DF2 single point, with a search for lower electronic states (80 atoms): 230 s on 16 vCPUs (Intel Xeon).", "RPBE single point, with a search for lower electronic states (80 atoms): 177 s on 16 vCPUs (Intel Xeon).", "HSE06-D3(BJ) single point, with a search for lower electronic states (80 atoms): 1,298 s on 16 vCPUs (Intel Xeon).", "a run of the DFT code that needed more memory, 2 runs (80 to 82 atoms): 1,338 to 2,184 s each on 16 vCPUs (AMD EPYC, Intel Xeon).", "ωB97M-V single point, with a search for lower electronic states (80 atoms): 2,052 s on 32 vCPUs (AMD EPYC).", "rev-vdW-DF2 single points on 4 structures in the DFT code, with a search for lower electronic states (85 atoms): 643 s on 16 vCPUs (AMD EPYC).", "RPBE single points on 4 structures in the DFT code, with a search for lower electronic states (85 atoms): 586 s on 16 vCPUs (AMD EPYC).", "HSE06-D3(BJ) single points on 4 structures in the DFT code, with a search for lower electronic states (85 atoms): 6,233 s on 16 vCPUs (Intel Xeon 6975P-C).", "ωB97M-V single points on 4 structures in the DFT code, with a search for lower electronic states (85 atoms): 340 s on one H100.", "r²SCAN+rVV10 force constants by finite differences in the DFT code, 5 runs (80 to 85 atoms): 1,037 to 3,817 s each on 16 vCPUs (AMD EPYC, AMD EPYC 9755, Intel Xeon).", "r²SCAN+rVV10 force constants by finite differences in the DFT code, 3 runs (2 to 3 atoms): 25 to 60 s each on 8 vCPUs (AMD EPYC)."]}